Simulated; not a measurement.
{"material": "amorphous Sb₃₈Ge₂₇S₃₅", "nominal_atomic_percent": {"Ge": 27.0, "S": 35.0, "Sb": 38.0}, "how_its_cells_were_made": "A learned potential (a NEP) cooled 6 melts of about 100 atoms (starting temperature 1200 K) at 0.7 K/ps, under 0.3 GPa, and another, PET-MAD, annealed them. VASP, in r²SCAN+rVV10 without spin, then relaxed each glass's atoms and volume at 0 K. The melts were cooled under a load, which was chosen to bring six trial glasses near their measured densities. So fast a quench leaves more disorder than a real glass has, and the composition may really crystallise or unmix.", "cell": "Number 5 of 6. One cell's values scatter about the glass's.", "atoms_in_the_cell": {"Ge": 27, "S": 35, "Sb": 38}, "structure": {"method": "A learned potential's quench, last relaxed in r²SCAN+rVV10 by our DFT code.", "cubic_cell_side_angstrom": 14.023, "positions_angstrom": {"Ge": [[9.69, 7.65, 10.09], [7.53, 4.92, 11.5], [4.03, 10.32, 2.31], [11.6, 11.09, 3.88], [0.79, 0.74, 8.35], [8.06, 0.46, 3.17], [4.17, 1.17, 7.41], [6.56, 0.99, 5.02], [2.23, 1.76, 10.12], [8.0, 9.43, 12.11], [4.82, 8.49, 6.23], [1.64, 7.12, 6.75], [4.92, 10.24, 13.93], [9.03, 8.44, 6.94], [8.51, 13.7, 7.38], [13.24, 13.86, 13.99], [12.0, 13.66, 6.94], [12.54, 3.06, 12.27], [10.05, 13.21, 4.01], [0.17, 11.39, 6.2], [13.17, 1.45, 3.94], [11.33, 5.17, 12.57], [1.64, 3.69, 5.59], [3.28, 4.08, 10.06], [1.23, 5.66, 0.71], [8.94, 7.06, 0.3], [12.97, 4.78, 3.17]], "S": [[12.2, 2.72, 2.08], [13.68, 12.21, 4.17], [7.99, 1.78, 6.68], [2.01, 1.33, 6.47], [1.82, 0.95, 12.17], [0.79, 12.46, 8.17], [8.67, 12.26, 5.68], [6.79, 13.23, 8.69], [13.35, 6.84, 0.99], [9.81, 5.29, 10.79], [8.42, 13.75, 13.38], [7.72, 2.93, 12.73], [7.22, 8.14, 10.46], [2.04, 10.31, 5.59], [1.24, 4.51, 2.66], [3.91, 0.31, 9.51], [7.02, 6.32, 13.21], [11.34, 13.79, 1.27], [3.39, 6.92, 5.34], [10.28, 13.48, 8.57], [4.94, 10.59, 10.43], [1.86, 9.33, 12.42], [11.89, 10.31, 1.8], [4.66, 3.48, 11.8], [11.04, 0.99, 5.09], [0.04, 3.8, 10.79], [8.53, 11.28, 10.98], [10.12, 5.04, 0.37], [12.81, 1.54, 8.05], [8.41, 2.56, 2.42], [12.64, 7.07, 9.58], [9.98, 8.41, 12.48], [7.18, 9.82, 0.11], [1.25, 4.96, 7.59], [13.31, 3.5, 5.27]], "Sb": [[3.44, 10.41, 7.63], [13.64, 9.34, 9.45], [4.76, 3.83, 7.8], [2.95, 1.15, 2.52], [4.16, 12.79, 3.47], [1.8, 8.87, 2.56], [12.16, 12.91, 11.75], [12.25, 9.71, 6.97], [9.09, 9.56, 4.37], [7.08, 5.23, 5.37], [13.25, 7.42, 5.56], [3.47, 6.95, 1.29], [1.97, 12.41, 11.98], [9.78, 1.75, 13.74], [7.3, 3.41, 9.02], [1.31, 5.6, 11.92], [6.23, 3.44, 1.76], [6.05, 9.57, 4.08], [5.24, 13.01, 6.16], [6.64, 7.07, 7.48], [6.17, 1.65, 11.1], [9.89, 7.08, 3.21], [6.92, 6.92, 3.02], [12.62, 5.43, 7.6], [4.77, 2.83, 4.2], [10.91, 1.36, 11.09], [0.17, 9.96, 0.42], [5.0, 1.16, 0.43], [2.24, 8.23, 9.08], [7.06, 10.64, 9.12], [10.23, 12.06, 13.88], [6.46, 13.04, 1.67], [9.85, 5.99, 5.95], [1.39, 12.53, 0.77], [4.85, 12.33, 12.2], [0.01, 2.34, 0.34], [3.94, 8.08, 12.71], [13.02, 7.24, 12.53]]}}, "density": {"method": "The volume that VASP's r²SCAN+rVV10 gave after the learned potential's quench.", "known_error": "It was about 4% under the measured density in 32 chalcogenide glasses and films.", "g_per_cm3": 4.64}, "thermal_conductivity": {"method": "Calculated by the harmonic theory of Allen and Feldman, in r²SCAN+rVV10 without spin, by our plane-wave PAW DFT code. That relaxed the cell's atoms again at its volume, to 0.003 eV/Å, and found its force constants by perturbation theory, at 300 eV and Γ. They were interpolated to 4×4×4 wavevectors, with the long-ranged forces of the Born charges. A mode's diffusivity sums its couplings to the others by the heat flux, and we gave that sum's delta function a Gaussian's standard deviation of 0.47 meV, which is four spacings of the lower half of the modes. The modes have Bose–Einstein statistics, and the structure is frozen at every temperature. Anharmonicity, the long free paths of sound waves, any electrons' heat and a film's interfaces are left out.", "known_error": "It usually reads low, and it failed its check on changes. For about 35 chalcogenide glasses and films at room temperature, it gave a median of about 0.75 of the measured value, and 0.6 to 1.15 for eight in ten. Most bulk selenides read about 0.7, as did Ge₂Sb₂Te₅, the best-measured film, while one laboratory's films and two Te-rich glasses mostly read high. It followed the changes among bulk Ge–Ga–Se glasses, but among like tellurides it did worse than assuming none. Other temperatures are unchecked, and many such glasses soften or crystallise below 600 K.", "at_300_k_w_per_m_k": 0.156, "along_x_y_and_z_at_300_k_w_per_m_k": [0.171, 0.141, 0.155], "by_temperature_w_per_m_k": {"100 K": 0.134, "150 K": 0.146, "200 K": 0.151, "250 K": 0.154, "300 K": 0.156, "400 K": 0.157, "500 K": 0.158, "600 K": 0.159}}, "dielectric_response": {"method": "Perturbation theory in r²SCAN+rVV10 by our DFT code, on one shifted k-point, with the ions' part from the harmonic modes at Γ. One soft mode can dominate that part in a cell.", "known_error": "These weren't checked against measurements, and defect levels in a quenched cell's gap can inflate them. In 99 chalcogenide cells the electronic constant was a median 6% above that of a method in VASP, and the static one 9%. In this cell, the program warned that the k-points may be too few for this response.", "electronic_dielectric_constant": 15.4, "static_dielectric_constant": 30.0, "mean_born_charges_e": {"Ge": 2.01, "S": -2.52, "Sb": 0.89}}, "run_times": ["r²SCAN+rVV10 relaxation, perturbation theory with a field and Allen–Feldman sums in our DFT code (100 atoms): 781 s on 16 vCPUs (AMD EPYC)."]}